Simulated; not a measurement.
{"formula": "La5Ru2Pd", "space_group": "I4/mcm", "property": "electric field gradients and quadrupole couplings", "method": {"name": "r²SCAN", "program": "our DFT code", "known_error": "In our tests on 74 crystals, 83 quadrupole couplings of various elements lay typically 10% from the measured ones, and within 25% four times in five, though small ones can be far off."}, "notes": ["The gradients are for atoms at rest. Vzz is the tensor's principal value of largest size. A coupling is the size of eQVzz/h, for the isotope's tabulated quadrupole moment Q (Stone, IAEA, INDC(NDS)-0833, 2021). A site's number counts its element's sites in the structure's order.", "The gradient at Pd is what is left of large parts that cancel. In our repeats of gradients over 0.3 × 10²¹ V/m² that passed our other checks, our DFT code's and VASP's sizes differed by over a quarter at 3 of 36 sites of Pd and 12 of 55 of Pt."], "caution": "Some of these results are doubtful; see the notes after them.", "structure": {"cell": {"a": 7.859, "c": 13.977}, "sites": [["La", "4c", 0, 0, 0], ["La", "16l", 0.1674, 0.6674, 0.1345], ["Ru", "8h", 0.3588, 0.8588, 0], ["Pd", "4a", 0, 0, 0.25]], "relaxed_in": "r²SCAN", "starting_structure": "a calculated one from the Alexandria database"}, "values": {"sites": {"La1": {"Vzz_1e21_V_per_m2": 0.32, "asymmetry": 0.0, "Vzz_axis": "along c", "isotope": "139La", "quadrupole_coupling_size_MHz": 1.59, "highest_NQR_line_MHz": 0.34}, "La2": {"Vzz_1e21_V_per_m2": 8.24, "asymmetry": 0.06, "Vzz_axis": "towards a neighbouring Ru", "isotope": "139La", "quadrupole_coupling_size_MHz": 41.1, "highest_NQR_line_MHz": 8.79}, "Ru": {"Vzz_1e21_V_per_m2": -4.49, "asymmetry": 0.36, "isotope": "101Ru", "quadrupole_coupling_size_MHz": 49.9, "highest_NQR_line_MHz": 14.6}, "Pd": {"Vzz_1e21_V_per_m2": -3.81, "asymmetry": 0.0, "isotope": "105Pd", "quadrupole_coupling_size_MHz": 60.9, "highest_NQR_line_MHz": 18.3}}}, "ground_state": {"method": "r²SCAN", "program": "our DFT code", "energy_above_hull_meV_per_atom": 44, "magnetic_order": "none"}, "notes_on_the_results": {"notes": ["At La1, a coarser mesh of k-points changes the gradient by 16%.", "At Ru and Pd, a coarser mesh of k-points may change the gradient by up to a quarter, or by 0.04 × 10²¹ V/m² where it is small."]}, "run_times": {"this_property": ["Our DFT code, r²SCAN single point with electric field gradients (16 atoms, 432 k-points): 20 s on 16 vCPUs (AMD EPYC).", "Our DFT code, r²SCAN single point with electric field gradients (16 atoms, 200 k-points): 35 s on 4 vCPUs (AMD EPYC).", "Together these used 7.7 vCPU-minutes."]}}